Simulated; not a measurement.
{"title": "Selective deposition: Ru(tmm)(CO)₃ [tricarbonyl(trimethylenemethane)ruthenium] on a layer of the inhibitor aniline on bare RuO₂(110)", "layer": {"each_molecule_binds_by": "aniline → C₆H₆N* + H*", "molecules_in_the_full_cell": 2, "molecules_per_nm2": 1.7, "note": "The layer is taken as given here, whether or not it would form and last at a process's temperature."}, "notation": "A star marks what is bound to the surface, and an inhibitor's group is written as its formula in square brackets.", "series": [{"series": "Selective deposition: Ru(tmm)(CO)₃ [tricarbonyl(trimethylenemethane)ruthenium] on a layer of aniline on each surface", "what_changes": "the surface"}, {"series": "Selective deposition: each precursor on a layer of aniline on bare RuO₂(110)", "what_changes": "the precursor"}, {"series": "Selective deposition: Ru(tmm)(CO)₃ [tricarbonyl(trimethylenemethane)ruthenium] on a layer of each inhibitor on bare RuO₂(110)", "what_changes": "the inhibitor"}], "method": {"slab": "The slab was cut from the bulk crystal, with 3 trilayers. The lowest is held at the bulk's places. Learned potentials proposed the layer's packing. For this record DFT relaxed all but the 36 held atoms of the slab's 136 (Ru₃₆C₁₂H₁₄N₂O₇₂), in a periodic cell of 11.25 by 11.25 Å at 112° (1.18 nm²) that is 27.5 Å high. Those atoms and that height are the full layer's.", "dft": "Plane-wave PAW DFT, with a cutoff of 540 eV (around which the plane waves fade out), a 2×2 mesh of k-points shifted from Γ by 0.5 and 0.5 of a step, Gaussian smearing of 0.2 eV and a dipole correction. Each gas is one molecule in a box, at the same cutoff. Structures were converged on r²SCAN+rVV10's own forces, to 0.05 eV/Å, or at worst 0.1, unless a doubt says otherwise, by our optimiser, in which a learned potential only chooses the next point. Each energy is then a single point with a search for lower electronic states, magnetic ones included. That search keeps the slab's magnetic order. The values in optB88-vdW and rev-vdW-DF2 are such single points on r²SCAN+rVV10's structures, and not those methods' own minima or saddles.", "search": "The structures were proposed by the potential PET-MAD (PET-MAD-S 1.6, learned from r²SCAN without spin), with D3(BJ) added. For binding, the whole precursor was dropped on the layer from up to 32 starts, and the lowest were briefly annealed with the layer. A reaction's own start counts as bound too, unless the potential's way in to it has a hump that would hinder it. A lower start behind such a hump is noted, or listed as a reaction if it binds by over 1.8 eV. Each search's energies count from the lowest, in DFT, of a few forms of the layer alone, among them any lower one that it had itself made. These reactions were searched, unless a note says otherwise: the sort that is fastest on the clean face and up to two others, at the roomiest places that the layer leaves, and the likeliest of a few sorts of attack on the inhibitor. For each, the precursor was lowered into the layer from up to 32 starts, held with its bonds half made, and annealed. The lowest structures were climbed to saddles, or scanned along those bonds. Where the top was low, the precursor was also drawn back out by stages, to look for a higher point on its way in. DFT then converged the best path's top and its products, but didn't follow the path between them. A saddle has a negative curvature in DFT along the reacting bonds, and may have soft unstable motions besides. Where none was reached, the top is a structure that springs held, without the springs' energy, which can lie above or below the true saddle. Where the way in has a top too, the values are for the one whose free energy at 500 K is estimated to be higher, and each rate takes whichever is higher by its own method and temperature. A second learned potential also annealed some of the best structures, and its structure is used where DFT found that clearly lower. A lower pose or path, or another reaction altogether, may exist.", "warnings": "The optimiser's points go through the program's interface for dynamics, which can warn of a trajectory's energy whenever the search jumps to an unrelated structure. A real change of electronic state at a given structure shows against its single point, and is then listed as a doubt.", "states": "All of these are r²SCAN+rVV10's, unless a key names another method. An atom's number is its place in the cell, and a bonded neighbour is any atom within about 1.3 times the sum of the covalent radii, which at a saddle can be a mere contact. Energies count from the surface before the step, with any arriving gas far away. Atoms' moments are Hirshfeld's. The dipole is the whole cell's, and is positive where its positive end is on top. The room above a site is the mean distance to the inhibitors' nearest heavy atom from points 1.5, 3 and 4.5 Å above it, each counted up to 6 Å. Positions are those of the precursor and the atoms that hold it, with the vacuum along +z.", "rates": "Rates are by transition-state theory, from each named method's energies on r²SCAN+rVV10's structures, with a value for each temperature. The spread is the range of the methods' logarithms. rev-vdW-DF2 and optB88-vdW are close kin, so their agreement shows little. Gases are ideal, with their translation, rigid rotation, symmetry number and spin. Estimated vibrations come from a rule of ours, which turns a gas's rigid motions into soft vibrations and is fitted to calculated ones, so their prefactors are only typical ones. On 919 calculated states, most of them outside that fit, it misses the free energy's thermal part by 12% on average (about 13-fold in a rate at 280 °C), and by far more with bulky ligands, so it's shifted to match a like calculated state where there is one. For a bulky precursor that is bonded or reacting on an insulator's layer, that shift instead comes from fits of ours to how tightly its structure is held, made on about 4,000 calculated states. With each face left out in turn, they miss those states' thermal part by 5% on average (about threefold in a rate at 250 °C). They're less sure in the most crowded states, and at a top that is no saddle. On a conductor's layer the same fits are used, and are less sure, since they were made on insulators. They're corrected there by half of their mean miss on the clean face, for that precursor or else for others. Every site is taken to cover 0.2 nm², to match the calculated one, to ignore its neighbours and to trap each molecule that strikes it while it's empty. Desorption follows from that by detailed balance. “At once” marks a constant over kT/h, about 10¹³ s⁻¹, where this theory fails and no spread is given. A reaction's rate is how fast an unreacted site is converted for good, if that were its only reaction. A product can fall back until its by-product leaves, or until a further step uses it up, which is assumed to take a second. Only the time that a site spends unreacted is counted, so a rate can exceed that step's. The rate includes the wait for a molecule, so it can't exceed the collisions, and methods that all reach that limit may still differ on the barrier. Tunnelling, other conformers and a weakly bound molecule's free gliding are left out, so the spread isn't the whole error. These are single steps on an ideal face, and not rates of growth."}, "known_errors": ["This method's transition states missed our check against measurements: r²SCAN+rVV10 put 18 of 19, mostly of small molecules on silicon and metals, lower against the gas than experiments do, and was off by 0.38 eV on average (76% of their mean size, or 3.7 decades in a rate at 250 °C), and rev-vdW-DF2 by 0.30 eV (59%). A second check judged r²SCAN+rVV10's mean errors by pass marks that we fixed beforehand. Its measurements are mostly of small molecules, and its desorptions mostly of weakly bound ones, near 200 K. The 55 free-energy barriers to desorption from metals were 22% off, mostly too high, which passes, but is no better than guessing one value for all (rev-vdW-DF2 was 30% off, mostly too low, and misses). Without Au and Ag r²SCAN+rVV10's error is 32%, which would miss. The 31 on bare oxides and graphite were 18% off, which passes (rev-vdW-DF2 was 29% off, and misses). The 20 prefactors of desorption were 1.5 decades off, mostly too high, which only just passes, but is no better than guessing one value for all. The 16 free-energy barriers to a first reaction on metals were 26% off, mostly too low, which misses (rev-vdW-DF2 was 26% off, mostly too low, and misses). The 14 free-energy barriers to a layer's decomposition on metals were 51% off, mostly too high, which misses, and is no better than guessing one value for all (rev-vdW-DF2 was 50% off, and misses). The worst was four times too high, in a perfect layer that left its fragments no free site, and 3 more layers gave no value. The 10 chances that a precursor reacts at a collision were 4.2 decades off, too high in 8, which misses, and is no better than guessing one value for all (rev-vdW-DF2 was 4.0 decades off, too high in 8, and misses). About half of those references are our estimates from the dose that saturates a face, whereas the calculation is for its best site. The 12 chances that H₂ or CH₄ reacts at a collision with a metal were 1.6 decades off, too high in 12, which passes (rev-vdW-DF2 was 1.0 decades off, too high in 10, and passes). The 43 full layers' densities were 27% off, which misses. On metals the outcome was right for 42 of 43 molecules that react on heating, and 18 of 27 that leave whole, which misses. Another 5 of its slowest cases hadn't ended. No rate was checked for a precursor of Mo, Ru or Hf, on a native oxide, or for any precursor on a layer.", "The layer is one packing in a small periodic cell, on an ideal slab, and a missing molecule repeats in every cell. A real layer has a range of gaps, and boundaries and dirt, and can spread aside to make room. A co-reactant can also change it, as by hydrolysing a silane's remaining ligands. So these numbers don't say whether a real film grows. No barrier in a layer has been checked against a measurement.", "Forty cases on layers were searched again, from another seed and with twice the effort. In r²SCAN+rVV10, 76 bound states moved by 0.06 eV on average (5% of the binding), and three were lower by 0.2 to 0.9 eV. 126 reactions' tops moved by 0.15 eV (13% of their mean distance from the gas's level): 12 were lower by 0.2 to 1.3 eV, and 14 higher by 0.2 to 1.0. So the fastest rate at 250 °C moved over a hundredfold on 17 of 75 faces. Both searches share their potentials and their rules for sites, and can miss the same path.", "Outside the rates, energies are electronic ones, extrapolated to no smearing, with no zero-point, thermal or entropy terms and no spin–orbit coupling. They hold for this slab and coverage, and the slab's size wasn't varied for this case.", "These are calculated steps on ideal slabs, and no forecast of whether or where a film grows, even where the methods agree. A rule that we built on such steps called 22 of 50 published cases of selective deposition rightly (44%), where always saying “no selectivity” gets 25."], "on_the_full_layer": {"the_layer_alone": {"room_above_the_roomiest_site_Å": 4.5, "moments_muB": {"cell": 8.61}, "work_function_eV": 4.57, "cell's_moment_by_method_muB": {"r²SCAN+rVV10": 8.6, "rev-vdW-DF2": 4.4, "optB88-vdW": 4.7}, "dipole_e_Å": 0.8}, "binding": {"value": {"quantity": "adsorption energy of the whole precursor, which is negative where it binds", "eV": {"r²SCAN+rVV10": -1.16, "optB88-vdW": -1.26, "rev-vdW-DF2": -0.97}, "agreement": "The slab's 3 methods with dispersion agree on the sign, and span 0.29 eV, or 25% of r²SCAN+rVV10's value."}, "held_by": "bonding of its O to the face's Ru", "shortest_distances_Å": {"its O to the face's Ru": 2.25}, "height_of_its_Ru_above_the_undisturbed_layer's_highest_heavy_atom_Å": 0.7, "bader_charge_of_the_bound_molecule_e": 0.01, "notes": ["In optB88-vdW the atoms' moments differ much from r²SCAN+rVV10's in the bound precursor and the layer alone.", "In rev-vdW-DF2 the atoms' moments differ much from r²SCAN+rVV10's in the bound precursor and the layer alone."]}, "reactions": [{"sort": "scission of its Ru–CO bond", "equation": "Ru(tmm)(CO)₃ → Ru(tmm)(CO)₂* + CO*", "outcome": "Its products didn't keep their bonds as DFT relaxed them."}, {"sort": "a reaction in which its Ru–C bond parts", "equation": "Ru(tmm)(CO)₃ → RuC₇H₆O₃*, with new covalent bonds", "outcome": "DFT converged a saddle.", "doubts": ["Some of these results are doubtful; see the notes after them."], "values": [{"quantity": "energy of the saddle, from the layer and the gas apart", "eV": {"r²SCAN+rVV10": 0.92, "optB88-vdW": 0.72, "rev-vdW-DF2": 1.13}, "agreement": "The slab's 3 methods with dispersion agree on the sign, and span 0.41 eV, or 45% of r²SCAN+rVV10's value."}, {"quantity": "barrier, from the bound precursor to the saddle", "eV": {"r²SCAN+rVV10": 2.09, "optB88-vdW": 1.98, "rev-vdW-DF2": 2.1}, "agreement": "The slab's 3 methods with dispersion span 0.12 eV, or 6% of r²SCAN+rVV10's value."}, {"quantity": "that top less the same reaction's on the clean face, each from its own reactants apart, in its own cell and at its own best site, which needn't be the same one", "eV": {"r²SCAN+rVV10": 1.1, "optB88-vdW": 0.78, "rev-vdW-DF2": 0.99}, "agreement": "The slab's 3 methods with dispersion agree on the sign, and span 0.32 eV, or 29% of r²SCAN+rVV10's value."}, {"quantity": "reaction energy with all the products on the surface, from the layer and the gas apart", "eV": {"r²SCAN+rVV10": -1.05, "optB88-vdW": -1.06, "rev-vdW-DF2": -0.83}, "agreement": "The slab's 3 methods with dispersion agree on the sign, and span 0.23 eV, or 22% of r²SCAN+rVV10's value."}], "notes": ["In optB88-vdW the atoms' moments differ much from r²SCAN+rVV10's in the reaction's top, the products on the surface and the layer alone.", "In rev-vdW-DF2 the atoms' moments differ much from r²SCAN+rVV10's in the reaction's top, the products on the surface and the layer alone."], "states": [{"state": "the reaction's top", "energy_eV": 0.92, "lengths_Å": {"C152–O108": 2.39, "C150–O107": 3.0, "C141–C152": 2.77, "Ru137–C152": 1.96, "Ru137–O108": 3.35, "Ru137–C141": 3.25}, "height_of_its_Ru_above_the_undisturbed_layer's_highest_heavy_atom_Å": -0.9, "bonded_neighbours_Å": {"O107": "Ru89 1.98, Ru88 2.00, Ru137 2.11", "O108": "Ru89 1.93, Ru90 1.97", "Ru137": "C150 1.86, C148 1.96, C152 1.96, C138 2.21, C139 2.31, C140 2.31, O107 2.11", "C141": "H146 1.08, H147 1.08, C139 1.43", "C150": "O151 1.15, Ru137 1.86", "C152": "O153 1.15, Ru137 1.96"}, "bader_charges_e": {"O107": -0.98, "O108": -0.89, "Ru137": 1.08, "C141": -0.04, "C150": 0.98, "C152": 1.07}, "moments_muB": {"cell": 9.43, "O107": 0.17, "O108": 0.25, "Ru137": 0.05, "C141": 0.59, "C150": 0.0, "C152": 0.01}, "work_function_eV": 4.01, "dipole_e_Å": 1.17}, {"state": "the products on the surface", "energy_eV": -1.05, "lengths_Å": {"C152–O108": 1.32, "C150–O107": 1.35, "C141–C152": 1.53, "Ru137–C152": 2.65, "Ru137–O108": 2.44, "Ru137–C141": 2.92}, "height_of_its_Ru_above_the_undisturbed_layer's_highest_heavy_atom_Å": -0.6, "bonded_neighbours_Å": {"O107": "C150 1.35, Ru88 2.09, Ru89 2.15", "O108": "C152 1.32, Ru89 2.23", "Ru137": "C148 1.80, C150 1.97, C138 2.10, C139 2.16, C140 2.41", "C141": "H147 1.09, H146 1.09, C139 1.51, C152 1.53", "C150": "O151 1.24, O107 1.35, Ru137 1.97", "C152": "O153 1.24, O108 1.32, C141 1.53"}, "bader_charges_e": {"O107": -1.15, "O108": -1.22, "Ru137": 0.81, "C141": 0.03, "C150": 1.36, "C152": 1.58}, "moments_muB": {"cell": 7.52, "O107": 0.02, "O108": 0.01, "Ru137": -0.01, "C141": 0.0, "C150": 0.0, "C152": 0.0}, "work_function_eV": 4.37, "dipole_e_Å": 0.93}], "positions_Å": {"the reaction's top": "Ru80 10.43 4.32 13.43; Ru88 4.85 4.31 13.66; Ru89 7.34 2.60 13.58; Ru90 9.92 0.88 13.58; O107 6.16 3.47 14.91; O108 8.62 1.76 14.76; Ru137 7.05 3.96 16.76; C138 7.67 3.66 18.86; C139 7.85 2.37 18.23; C140 6.73 1.82 17.57; C141 9.16 1.82 18.03; H142 8.57 4.15 19.23; H143 6.79 3.81 19.47; H144 6.89 1.01 16.86; H145 5.74 1.90 18.01; H146 9.29 0.95 17.41; H147 10.02 2.30 18.47; C148 5.27 4.38 17.44; O149 4.27 4.66 17.90; C150 7.43 5.74 16.40; O151 7.79 6.79 16.09; C152 8.88 3.75 16.06; O153 9.95 4.02 15.75"}, "notes_on_the_results": {"doubts": ["Its saddle wasn't followed down to the reactants and the products.", "The search moved inhibitors by up to 2.0 Å across the face, and the energies include that. No barrier to those moves was calculated, so the layer may block more than this shows."]}}, {"sort": "an attack at a lone pair of the inhibitor's N", "equation": "[C₆H₆N]* + Ru(tmm)(CO)₃ → [C₆H₆N]Ru(tmm)(CO)₂* + CO", "outcome": "DFT converged a saddle. On the way in between the inhibitors, the potential found no hump that lay above both its own top of the reaction and a level 1.1 eV under the gas.", "doubts": ["Some of these results are doubtful; see the notes after them."], "values": [{"quantity": "energy of the saddle, from the layer and the gas apart", "eV": {"r²SCAN+rVV10": 1.07, "optB88-vdW": 0.9, "rev-vdW-DF2": 1.27}, "agreement": "The slab's 3 methods with dispersion agree on the sign, and span 0.37 eV, or 35% of r²SCAN+rVV10's value."}, {"quantity": "barrier, from the bound precursor to the saddle", "eV": {"r²SCAN+rVV10": 2.23, "optB88-vdW": 2.16, "rev-vdW-DF2": 2.24}, "agreement": "The slab's 3 methods with dispersion span 0.08 eV, or 4% of r²SCAN+rVV10's value."}, {"quantity": "reaction energy with all the products on the surface, from the layer and the gas apart", "eV": {"r²SCAN+rVV10": 0.47, "optB88-vdW": 0.29, "rev-vdW-DF2": 0.65}, "agreement": "The slab's 3 methods with dispersion agree on the sign, and span 0.36 eV, or 77% of r²SCAN+rVV10's value."}, {"quantity": "reaction energy with its last product in the gas, from the layer and the gas apart", "eV": {"r²SCAN+rVV10": 0.73, "optB88-vdW": 0.59, "rev-vdW-DF2": 0.87}, "agreement": "The slab's 3 methods with dispersion agree on the sign, and span 0.28 eV, or 38% of r²SCAN+rVV10's value."}], "notes": ["In optB88-vdW the atoms' moments differ much from r²SCAN+rVV10's in the reaction's top, the products on the surface, the surface without what leaves and the layer alone.", "In rev-vdW-DF2 the atoms' moments differ much from r²SCAN+rVV10's in the reaction's top, the products on the surface, the surface without what leaves and the layer alone."], "states": [{"state": "the reaction's top", "energy_eV": 1.07, "lengths_Å": {"Ru137–N109": 2.27, "Ru137–C148": 2.68}, "height_of_its_Ru_above_the_undisturbed_layer's_highest_heavy_atom_Å": -0.3, "bonded_neighbours_Å": {"N109": "H116 1.02, C110 1.42, Ru82 2.19, Ru137 2.27", "Ru137": "C152 1.82, C150 1.90, C139 2.15, C141 2.20, C140 2.21, N109 2.27", "C148": "O149 1.13"}, "bader_charges_e": {"N109": -1.12, "Ru137": 0.97, "C148": 1.13}, "moments_muB": {"cell": 8.01, "N109": -0.03, "Ru137": -0.06, "C148": -0.03}, "work_function_eV": 4.56, "dipole_e_Å": 0.81}, {"state": "the products on the surface", "energy_eV": 0.47, "lengths_Å": {"Ru137–N109": 2.26, "Ru137–C148": 4.86}, "height_of_its_Ru_above_the_undisturbed_layer's_highest_heavy_atom_Å": -0.4, "bonded_neighbours_Å": {"N109": "H116 1.02, C110 1.42, Ru82 2.18, Ru137 2.26", "Ru137": "C152 1.87, C150 1.88, C139 2.05, C141 2.19, C140 2.25, C138 2.26, N109 2.26", "C148": "O149 1.13"}, "bader_charges_e": {"N109": -1.11, "Ru137": 0.94, "C148": 1.2}, "moments_muB": {"cell": 8.4, "N109": -0.02, "Ru137": 0.0, "C148": 0.0}, "work_function_eV": 5.07, "dipole_e_Å": 0.48}, {"state": "the surface without what leaves", "energy_eV": 0.73, "lengths_Å": {"Ru137–N109": 2.26}, "height_of_its_Ru_above_the_undisturbed_layer's_highest_heavy_atom_Å": -0.4, "bonded_neighbours_Å": {"N109": "H116 1.02, C110 1.42, Ru82 2.18, Ru137 2.26", "Ru137": "C152 1.87, C150 1.88, C139 2.05, C141 2.19, C140 2.25, C138 2.26, N109 2.26"}, "bader_charges_e": {"N109": -1.11, "Ru137": 0.94}, "moments_muB": {"cell": 8.38, "N109": -0.02, "Ru137": 0.0}, "work_function_eV": 5.13, "dipole_e_Å": 0.44}], "notes_on_the_results": {"doubts": ["Its saddle wasn't followed down to the reactants and the products."]}}], "not_searched": ["The clean face's reaction Ru(tmm)(CO)₃ → C₇H₅O₃Ru* + H*, by C–H scission wasn't searched here."], "rates": {"celsius": [150, 250, 350], "gas_pressure_Pa": 10, "log10_collisions_with_a_site_per_second": [4.2, 4.2, 4.1], "the_whole_molecule": {"vibrations": "estimated", "entropy_of_adsorption_J_per_mol_K_at_250_C_and_1_bar": -182, "desorption": {"log10_prefactor_per_second_at_250_C": 17.5, "arrhenius_activation_energy_eV_at_250_C": {"r²SCAN+rVV10": 1.07, "rev-vdW-DF2": 0.87, "optB88-vdW": 1.17}, "log10_rate_constant_per_second": {"r²SCAN+rVV10": [4.8, 7.2, 8.9], "rev-vdW-DF2": [7.1, 9.1, 10.4], "optB88-vdW": [3.6, 6.2, 8.0], "spread": [3.5, 2.9, 2.4]}}, "log10_share_of_sites_taken_if_it_did_not_react": {"r²SCAN+rVV10": [-0.7, -3.0, -4.7], "rev-vdW-DF2": [-2.9, -4.9, -6.3], "optB88-vdW": [-0.1, -2.1, -3.9], "spread": [2.8, 2.8, 2.4]}}, "reactions": [{"equation": "Ru(tmm)(CO)₃ → RuC₇H₆O₃*, with new covalent bonds", "vibrations": "estimated", "over_its_transition_state_from_the_bound_molecule": {"log10_prefactor_per_second_at_250_C": 12.1, "arrhenius_activation_energy_eV_at_250_C": {"r²SCAN+rVV10": 2.07, "rev-vdW-DF2": 2.09, "optB88-vdW": 1.97}, "log10_rate_constant_per_second": {"r²SCAN+rVV10": [-12.6, -7.9, -4.6], "rev-vdW-DF2": [-12.7, -8.0, -4.8], "optB88-vdW": [-11.4, -6.9, -3.8], "spread": [1.3, 1.1, 1.0]}}, "log10_reverse_rate_constant_per_second": {"r²SCAN+rVV10": [-8.4, -4.0, -1.0], "rev-vdW-DF2": [-8.2, -3.9, -0.9], "optB88-vdW": [-6.1, -2.1, 0.6], "spread": [2.3, 1.9, 1.6]}, "log10_chance_that_a_colliding_molecule_reacts_before_it_leaves": {"r²SCAN+rVV10": [-17.3, -15.1, -13.5], "rev-vdW-DF2": [-19.8, -17.1, -15.2], "optB88-vdW": [-14.9, -13.1, -12.5], "spread": [4.9, 4.0, 2.7]}, "log10_rate_per_site_per_second_if_it_were_the_only_reaction": {"r²SCAN+rVV10": [-13.2, -10.9, -9.4], "rev-vdW-DF2": [-15.6, -12.9, -11.1], "optB88-vdW": [-11.5, -9.0, -8.4], "spread": [4.1, 3.9, 2.7]}}, {"equation": "[C₆H₆N]* + Ru(tmm)(CO)₃ → [C₆H₆N]Ru(tmm)(CO)₂* + CO, where the inhibitor's group is in square brackets", "vibrations": "estimated", "over_its_transition_state_from_the_bound_molecule": {"log10_prefactor_per_second_at_250_C": 12.0, "log10_rate_constant_per_second": {"r²SCAN+rVV10": [-14.3, -9.3, -5.9], "rev-vdW-DF2": [-14.5, -9.4, -6.0], "optB88-vdW": [-13.5, -8.6, -5.3], "spread": [1.0, 0.8, 0.7]}}, "log10_rate_per_site_per_second_if_it_were_the_only_reaction": {"r²SCAN+rVV10": [-15.0, -12.4, -10.6], "rev-vdW-DF2": [-17.3, -14.3, -12.3], "optB88-vdW": [-13.6, -10.7, -9.2], "spread": [3.7, 3.6, 3.1]}}]}}, "on_the_layer_with_one_molecule_missing": {"the_layer_alone": {"room_above_the_roomiest_site_Å": 5.2, "moments_muB": {"cell": 9.49}, "work_function_eV": 4.92, "cell's_moment_by_method_muB": {"r²SCAN+rVV10": 9.5, "rev-vdW-DF2": 5.2, "optB88-vdW": 5.7}, "dipole_e_Å": 0.57}, "binding": {"value": {"quantity": "adsorption energy of the whole precursor, which is negative where it binds", "eV": {"r²SCAN+rVV10": -1.35, "optB88-vdW": -1.42, "rev-vdW-DF2": -1.21}, "agreement": "The slab's 3 methods with dispersion agree on the sign, and span 0.21 eV, or 16% of r²SCAN+rVV10's value."}, "held_by": "no bond or hydrogen bond, going by distances", "shortest_distances_Å": {"its C to the face's Ru": 2.58}, "height_of_its_Ru_above_the_undisturbed_layer's_highest_heavy_atom_Å": 0.3, "bader_charge_of_the_bound_molecule_e": 0.18, "notes": ["In optB88-vdW the atoms' moments differ much from r²SCAN+rVV10's in the bound precursor and the layer alone.", "rev-vdW-DF2's values are less sure, since the program warned of the bound precursor (changed order).", "In rev-vdW-DF2 the atoms' moments differ much from r²SCAN+rVV10's in the bound precursor and the layer alone."]}, "reactions": [{"sort": "scission of its Ru–CO bond", "equation": "Ru(tmm)(CO)₃ → Ru(tmm)(CO)₂* + CO*, and then CO leaves to the gas"}, {"sort": "a reaction in which its Ru–C bond parts", "equation": "Ru(tmm)(CO)₃ → RuC₇H₆O₃*, with new covalent bonds"}, {"sort": "an attack at a lone pair of the inhibitor's N", "equation": "[C₆H₆N]* + Ru(tmm)(CO)₃ → [C₆H₆N]Ru(tmm)(CO)₂* + CO", "outcome": "DFT converged a saddle. On the way in between the inhibitors, the potential found no hump that lay above both its own top of the reaction and a level 1.1 eV under the gas.", "doubts": ["Some of these results are doubtful; see the notes after them."], "values": [{"quantity": "energy of the saddle, from the layer and the gas apart", "eV": {"r²SCAN+rVV10": 1.12, "optB88-vdW": 0.97, "rev-vdW-DF2": 1.31}, "agreement": "The slab's 3 methods with dispersion agree on the sign, and span 0.34 eV, or 30% of r²SCAN+rVV10's value."}, {"quantity": "barrier, from the bound precursor to the saddle", "eV": {"r²SCAN+rVV10": 2.47, "optB88-vdW": 2.39, "rev-vdW-DF2": 2.52}, "agreement": "The slab's 3 methods with dispersion span 0.13 eV, or 5% of r²SCAN+rVV10's value."}, {"quantity": "reaction energy with all the products on the surface, from the layer and the gas apart", "eV": {"r²SCAN+rVV10": 0.04, "optB88-vdW": -0.12, "rev-vdW-DF2": 0.22}, "agreement": "The slab's 3 methods with dispersion disagree on the sign, and span 0.34 eV, about a value near zero."}, {"quantity": "reaction energy with its last product in the gas, from the layer and the gas apart", "eV": {"r²SCAN+rVV10": 0.49, "optB88-vdW": 0.36, "rev-vdW-DF2": 0.61}, "agreement": "The slab's 3 methods with dispersion agree on the sign, and span 0.25 eV, or 51% of r²SCAN+rVV10's value."}], "notes": ["In optB88-vdW the atoms' moments differ much from r²SCAN+rVV10's in the reaction's top, the products on the surface, the surface without what leaves and the layer alone.", "In rev-vdW-DF2 the atoms' moments differ much from r²SCAN+rVV10's in the reaction's top, the products on the surface, the surface without what leaves and the layer alone."], "states": [{"state": "the reaction's top", "energy_eV": 1.12, "lengths_Å": {"Ru123–N109": 2.25, "Ru123–C134": 2.72}, "height_of_its_Ru_above_the_undisturbed_layer's_highest_heavy_atom_Å": -0.2, "bonded_neighbours_Å": {"N109": "H116 1.03, C110 1.41, Ru84 2.17, Ru123 2.25", "Ru123": "C138 1.81, C136 1.84, C127 2.16, C126 2.27, C125 2.27, N109 2.25", "C134": "O135 1.13"}, "bader_charges_e": {"N109": -1.14, "Ru123": 0.97, "C134": 1.15}, "moments_muB": {"cell": 9.76, "N109": -0.01, "Ru123": 0.0, "C134": 0.01}, "work_function_eV": 4.6, "dipole_e_Å": 0.78}, {"state": "the products on the surface", "energy_eV": 0.04, "lengths_Å": {"Ru123–N109": 2.27, "Ru123–C134": 5.85}, "height_of_its_Ru_above_the_undisturbed_layer's_highest_heavy_atom_Å": -0.2, "bonded_neighbours_Å": {"N109": "H116 1.02, C110 1.41, Ru84 2.17, Ru123 2.27", "Ru123": "C136 1.82, C138 1.88, C125 2.08, C127 2.19, C124 2.25, C126 2.28, N109 2.27", "C134": "O135 1.13"}, "bader_charges_e": {"N109": -1.13, "Ru123": 0.94, "C134": 1.25}, "moments_muB": {"cell": 9.46, "N109": -0.02, "Ru123": 0.0, "C134": 0.0}, "work_function_eV": 5.0, "dipole_e_Å": 0.52}, {"state": "the surface without what leaves", "energy_eV": 0.49, "lengths_Å": {"Ru123–N109": 2.27}, "height_of_its_Ru_above_the_undisturbed_layer's_highest_heavy_atom_Å": -0.2, "bonded_neighbours_Å": {"N109": "H116 1.02, C110 1.41, Ru84 2.17, Ru123 2.27", "Ru123": "C136 1.82, C138 1.88, C125 2.08, C127 2.19, C124 2.25, C126 2.28, N109 2.27"}, "bader_charges_e": {"N109": -1.13, "Ru123": 0.94}, "moments_muB": {"cell": 9.39, "N109": -0.02, "Ru123": 0.0}, "work_function_eV": 5.05, "dipole_e_Å": 0.49}], "notes_on_the_results": {"doubts": ["Its saddle wasn't followed down to the reactants and the products."]}}], "not_searched": ["The clean face's reaction Ru(tmm)(CO)₃ → C₇H₅O₃Ru* + H*, by C–H scission wasn't searched here."], "rates": {"celsius": [150, 250, 350], "gas_pressure_Pa": 10, "log10_collisions_with_a_site_per_second": [4.2, 4.2, 4.1], "the_whole_molecule": {"vibrations": "estimated", "entropy_of_adsorption_J_per_mol_K_at_250_C_and_1_bar": -184, "desorption": {"log10_prefactor_per_second_at_250_C": 17.6, "arrhenius_activation_energy_eV_at_250_C": {"r²SCAN+rVV10": 1.24, "rev-vdW-DF2": 1.1, "optB88-vdW": 1.31}, "log10_rate_constant_per_second": {"r²SCAN+rVV10": [2.8, 5.6, 7.5], "rev-vdW-DF2": [4.5, 7.0, 8.7], "optB88-vdW": [1.9, 4.9, 7.0], "spread": [2.6, 2.1, 1.7]}}, "log10_share_of_sites_taken_if_it_did_not_react": {"r²SCAN+rVV10": [0.0, -1.4, -3.4], "rev-vdW-DF2": [-0.5, -2.8, -4.5], "optB88-vdW": [0.0, -0.8, -2.8], "spread": [0.5, 2.0, 1.7]}}, "reactions": [{"equation": "Ru(tmm)(CO)₃ → Ru(tmm)(CO)₂* + CO*, and then CO leaves to the gas"}, {"equation": "Ru(tmm)(CO)₃ → RuC₇H₆O₃*, with new covalent bonds"}, {"equation": "[C₆H₆N]* + Ru(tmm)(CO)₃ → [C₆H₆N]Ru(tmm)(CO)₂* + CO, where the inhibitor's group is in square brackets", "vibrations": "estimated", "over_its_transition_state_from_the_bound_molecule": {"log10_prefactor_per_second_at_250_C": 12.6, "log10_rate_constant_per_second": {"r²SCAN+rVV10": [-16.5, -11.0, -7.2], "rev-vdW-DF2": [-17.1, -11.4, -7.6], "optB88-vdW": [-15.5, -10.2, -6.5], "spread": [1.6, 1.2, 1.1]}}, "log10_rate_per_site_per_second_if_it_were_the_only_reaction": {"r²SCAN+rVV10": [-16.5, -12.4, -10.6], "rev-vdW-DF2": [-17.5, -14.3, -12.1], "optB88-vdW": [-15.5, -11.0, -9.3], "spread": [2.0, 3.3, 2.8]}}]}}, "notes_on_the_results": {"doubts": ["This slab's lowest state is magnetic in r²SCAN+rVV10, and more weakly so in RPBE, which wasn't checked against a measurement."]}, "run_times": ["annealing of the layer with the learned potential PET-MAD and D3(BJ), 2 runs (122 to 136 atoms): 217 to 329 s each on 16 vCPUs (AMD EPYC).", "search for the precursor's poses on the layer with the learned potential PET-MAD and D3(BJ), 2 runs (139 to 153 atoms): 1,001 to 1,037 s each on 16 vCPUs (AMD EPYC 9755).", "search for the precursor's reaction in the layer with the learned potential PET-MAD and D3(BJ), 6 runs (139 to 153 atoms): 1,819 to 4,894 s each on 16 vCPUs (AMD EPYC 9755).", "r²SCAN+rVV10 relaxation of a molecule in the DFT code, with the learned potential PET-MAD choosing the steps, 2 runs (2 to 17 atoms): 14 to 42 s each on 8 vCPUs (AMD EPYC).", "r²SCAN+rVV10 single point of a molecule in the DFT code, with a search for lower electronic states, 2 runs (2 to 17 atoms): 18 to 45 s each on 8 vCPUs (AMD EPYC).", "r²SCAN+rVV10 relaxation, with the learned potential PET-MAD choosing the steps, 16 runs (122 to 153 atoms): 318 to 2,016 s each on 16 vCPUs (AMD EPYC, Intel Xeon).", "anneals by molecular dynamics, and relaxations with a learned potential, and not DFT, 8 runs (139 to 153 atoms): 44 to 119 s each on one shared H100.", "r²SCAN+rVV10 single point, with a search for lower electronic states, 17 runs (122 to 153 atoms): 357 to 1,008 s each on 16 vCPUs (AMD EPYC, Intel Xeon).", "r²SCAN+rVV10 search for a saddle in the DFT code, with the learned potential PET-MAD choosing the steps, 6 runs (139 to 153 atoms): 1,759 to 3,379 s each on 16 vCPUs (AMD EPYC, Intel Xeon).", "rev-vdW-DF2 single point, with a search for lower electronic states, 17 runs (122 to 153 atoms): 321 to 2,999 s each on 16 vCPUs (AMD EPYC, Intel Xeon).", "optB88-vdW single point, with a search for lower electronic states, 17 runs (122 to 153 atoms): 396 to 2,165 s each on 16 vCPUs (AMD EPYC, Intel Xeon).", "rev-vdW-DF2 single point of a molecule in the DFT code, with a search for lower electronic states, 2 runs (2 to 17 atoms): 12 to 36 s each on 8 vCPUs (AMD EPYC).", "optB88-vdW single point of a molecule in the DFT code, with a search for lower electronic states, 2 runs (2 to 17 atoms): 10 to 38 s each on 8 vCPUs (AMD EPYC).", "r²SCAN+rVV10 held relaxation, with the learned potential PET-MAD choosing the steps, 7 runs (139 atoms): 747 to 1,282 s each on 16 vCPUs (AMD EPYC, Intel Xeon)."]}